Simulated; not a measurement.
{"formula": "LaPdZn3", "space_group": "P6_3/mmc", "property": "orbital make-up of the electronic states", "method": {"name": "r²SCAN, with Löwdin's projections of the states", "program": "our DFT code", "known_error": "In our tests on 61 crystals, our DFT code and VASP agreed within 0.05 eV on a centre and 1 point on a share nine times in ten, but another choice of orbitals often changes a share by 10 to 60% of itself, and typically moves a centre by 0.1 eV, or by 0.3 for an early metal's d and 0.7 for a metal's p."}, "notes": ["Our DFT code projects the states on free atoms' orbitals, made orthogonal by Löwdin's method, and our own script averages over energy, so counts and shares are approximate.", "A shell's centre is the mean energy of the middle 80% of its filled states, over all its element's atoms, and its marks are the means around their 10% and 90% points. Its count includes its share of the bonds, so a formally empty shell has one too.", "In our tests against measurement (in arXiv:1505.05245 and arXiv:2007.11150), r²SCAN put the d states of Zn and Cd 1.6 to 3.2 eV too high.", "Energies are from the Fermi level, and states are counted down to −12 eV, or −17 for La 5d and Zn 3d. A shell may have gaps between its marks, so its centre is a mean and needn't be a level. Weight in a distant band can pull a mark far out, and the centre too.", "Densities of states are of both spins, and are converged to about 5%, except beside narrow peaks and in dips. Those at the Fermi level are averaged over about 0.1 eV, so beside a steep edge they take in its tail.", "The d shell of La is wide enough to take in part of the neighbours' states, so its weight in the filled states and at the Fermi level can be too high.", "The f shell of La is empty in the free atom, so its count is mixed in from other states, and its weight in the filled states and at the Fermi level depends much on the projection."], "caution": "Some of these results are doubtful; see the notes after them.", "values": {"filled_shells": {"La 5d": {"electrons_per_atom": 3.0, "centre_eV": -2.01, "lower_mark_eV": -5.8, "upper_mark_eV": -0.3}, "La 4f": {"electrons_per_atom": 0.1, "centre_eV": -1.68, "lower_mark_eV": -5.8, "upper_mark_eV": -0.2}, "Pd 4d": {"electrons_per_atom": 9.5, "centre_eV": -3.32, "lower_mark_eV": -5.1, "upper_mark_eV": -2.0}, "Zn 3d": {"electrons_per_atom": 10.0, "centre_eV": -7.38, "lower_mark_eV": -7.7, "upper_mark_eV": -7.1}}, "states_at_the_fermi_level_per_eV_per_atom": 0.5, "mean_states_per_eV_per_atom_in_ranges_from_the_fermi_level": {"−1.5 to 0 eV": 0.45, "−0.3 to 0 eV": 0.38, "0 to 0.3 eV": 0.58, "0 to 1.5 eV": 0.52}, "shares_at_the_fermi_level_percent": {"La 5d": 42, "Pd 4d": 10, "La 4f": 5, "Zn 3d": 1, "the rest": 41}, "states_at_the_fermi_level_per_eV_per_atom_of_its_element": {"La 5d": 1.06, "La 4f": 0.12, "Pd 4d": 0.26, "Zn 3d": 0.009}}, "structure": {"cell": {"a": 6.36, "c": 5.547}, "sites": [["La", "2c", "1/3", "2/3", 0.25], ["Pd", "2a", 0, 0, 0], ["Zn", "6h", 0.8066, 0.6132, 0.25]], "relaxed_in": "r²SCAN", "starting_structure": "a calculated one from the Alexandria database"}, "ground_state": {"method": "r²SCAN", "program": "our DFT code", "energy_above_hull_meV_per_atom": 89, "magnetic_order": "none"}, "notes_on_the_results": {"notes": ["Within 1.5 eV of the Fermi level the density of states, per eV and atom and averaged over about 0.1 eV, is highest (0.62) at +0.60 eV. Within 1.5 eV of the Fermi level it is lowest (0.26) at −1.35 eV.", "The rest of the states lies in shells that aren't named, such as most elements' outer s, or in no orbital, as between the atoms. At the Fermi level it is so large that the named shells are a poor description. Most metals' empty p shells aren't projected on, so their neighbours' counts and shares take in part of that weight."]}, "run_times": {"this_property": ["Our DFT code, r²SCAN single point with density of states (10 atoms, 7×7×7 k-mesh, 12×12×12 k-mesh for the density of states): 25 s on 16 vCPUs (Intel Xeon)."]}}